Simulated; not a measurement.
{"formula": "MgS2O7", "space_group": "P-1", "property": "surface energy and band edges", "of": {"face": "(0 1 -1)", "termination": "O, with S at 1.43 Å and O at 1.64 Å beneath it as cut"}, "method": {"name": "r²SCAN on a slab, with HSE06 for the band edges that are marked so", "program": "dft", "known_error": "In our tests on ten faces, ionisation energies were on average 0.4 eV off in HSE06 and 0.8 in r²SCAN, and up to 1.1 and 1.7 too low (MgO), and seven faces' affinities 0.3 and 0.4 eV off on average, and up to 0.9 and 1.2; the surface energy is untested."}, "notes": ["The band edges are the crystal's own, and leave out the face's states in the gap.", "The cut isn't flat, but goes round some atoms.", "The cut breaks 4.0 Mg–O (2.05 Å) bonds per nm², for the two new faces together.", "The slab is bare and stoichiometric. A learned potential (PET-OMat) chose its cut and starting positions, from which r²SCAN relaxed it, with its middle held. A reconstruction may have been missed.", "The remaining notes are on the crystal's structure and ground state.", "The gap in r²SCAN is typically 20 to 30% too narrow, by our tests."], "caution": "Some of these results are doubtful; see the notes after them.", "structure": {"cell": {"a": 4.912, "b": 6.978, "c": 8.241, "alpha": 92.39, "beta": 94.72, "gamma": 105.92}, "sites": [["Mg", "1a", 0, 0, 0], ["Mg", "1h", 0.5, 0.5, 0.5], ["S", "2i", 0.0032, 0.6427, 0.2661], ["S", "2i", 0.3689, 0.7506, 0.811], ["O", "2i", 0.0885, 0.8072, 0.1643], ["O", "2i", 0.1597, 0.3208, 0.6034], ["O", "2i", 0.159, 0.8596, 0.8199], ["O", "2i", 0.2175, 0.5245, 0.8624], ["O", "2i", 0.2308, 0.5571, 0.3155], ["O", "2i", 0.3969, 0.1894, 0.0633], ["O", "2i", 0.4464, 0.7294, 0.6469]], "relaxed_in": "r²SCAN", "starting_structure": "a calculated one from the Materials Project", "slab": {"atoms": 60, "thickness_A": 16.1, "surface_cell": {"a": 4.91, "b": 10.51, "gamma": 102.8}}}, "values": {"surface_energy_J_per_m2": 0.28, "ionisation_energy_eV": 9.65, "electron_affinity_eV": 3.03, "ionisation_energy_hse06_eV": 10.56, "electron_affinity_hse06_eV": 2.7, "gap_at_face_eV": 5.67, "filled_surface_states_above_valence_top_eV": 0.95, "tensile_surface_stress_averaged_over_directions_N_per_m": 0.5, "outer_atoms_move_out_from_slab_middle_A": {"O": 0.03}}, "ground_state": {"method": "r²SCAN", "program": "dft", "energy_above_hull_meV_per_atom": 0, "magnetic_order": "none"}, "notes_on_the_results": {"notes": ["The gap is wider than any in our tests, so the band edges may be off by more than in those."]}, "run_times": {"this_property": ["The learned potential PET-OMat, first guess at the structure, which DFT may not use (20 atoms): 14 s on 4 vCPUs (AMD EPYC).", "The learned potential PET-OMat, screening and relaxations of candidate slabs, 3 runs (at most 128 atoms): from 3.4 min (1 face) to 14 min (12 faces) on 16 vCPUs (AMD EPYC), summing to 22 min.", "r²SCAN relaxation in a fixed cell, 2 runs (cell with vacuum, 7 steps): 50 s (60 atoms, 6 k-points) and 64 s (40 atoms, 8 k-points) on 4 vCPUs.", "r²SCAN single point, 4 runs: from 9 s (20 atoms, 50 k-points) to 70 s (40 atoms, 10 k-points, cell with vacuum) on 4 vCPUs, summing to 2.5 min.", "r²SCAN relaxation in a fixed cell, 4 runs (cell with vacuum): from 30 s (80 atoms, 4 k-points, 7 steps) to 1.9 min (100 atoms, 6 k-points, 7 steps) on 16 vCPUs, summing to 4.3 min.", "r²SCAN single point, 6 runs (cell with vacuum): from 14 s (60 atoms, 10 k-points) to 65 s (120 atoms, 9 k-points) on 16 vCPUs, summing to 3.6 min.", "r²SCAN single point, 2 runs: 29 s (40 atoms, 36 k-points) and 82 s (80 atoms, 9 k-points, cell with vacuum) on 4 vCPUs.", "r²SCAN single point with band energies, 3 runs (cell with vacuum): from 63 s (60 atoms, 10 k-points, bands at 22 k-points) to 3.1 min (120 atoms, 9 k-points, bands at 17 k-points) on 16 vCPUs (Intel Xeon), summing to 5.3 min.", "r²SCAN single point with band energies, 2 runs (20 atoms, bands at 1 k-point): 11 s (24 k-points) and 18 s (30 k-points) on 4 vCPUs (Intel Xeon).", "HSE06 single point, 4 runs: from 15 s (20 atoms, 24 k-points) to 3.9 min (80 atoms, 4 k-points, cell with vacuum) on 16 vCPUs (Intel Xeon), summing to 7.2 min.", "Together these used 12 vCPU-hours.", "These runs were for 3 cuts of its faces together."]}}